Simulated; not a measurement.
{"film": "hydrogenated amorphous carbon (a-C:H) with 36% H", "guest": "Hf", "charge": "0", "method": "Plane-wave PAW DFT in our DFT code, at Γ, in fixed periodic cells with one added atom of the guest. Many starts were proposed by a learned potential, and r²SCAN found every structure here, with a cutoff of 330 eV, coarse grids and a held total spin. Energies are single points at those structures, with a free spin and the program's search for lower electronic states, in r²SCAN, r²SCAN+rVV10 and PBEsol at 570 eV, and in HSE06 and DD-PBE0 at 510 eV. (The cutoffs are smooth, and the program's warnings quote their upper ends, 10% higher.) Another method may prefer another site, spin or path than r²SCAN's. DD-PBE0 is PBE0 with 1/ε∞ of exact exchange, here 0.27. A full shell with a wide gap was tested for a magnetic state only in r²SCAN. There is no spin–orbit coupling, and no thermal or zero-point term. A cell's highest filled and lowest empty Kohn–Sham levels are given where they lie at the guest, shifted for its images, which can put them outside the gap.", "cells": "The film is modelled by 5 periodic cells, with no surface, which were chosen from 12 for a low energy and a wide gap. Each was built from chosen groups, with no dangling bond, by Wooten, Winer and Weaire's bond switching on our own rough springs, at a chosen 1.75 g/cm³, so its chemistry is assumed, and a deposited film has more defects. The learned potential PET-MAD-S 1.6 then relaxed each, with or without a brief anneal, and kept whichever of 20 or more local disturbances lowered it, and r²SCAN+rVV10 relaxed it to zero stress. This record uses 2 of them.", "check_against_measurements": "This film and charge haven't been checked. In the method's main check, which it missed, singly charged ions' barriers in SiO₂ and As₂Se₃ were about a quarter too low. Six looser comparisons were from 56% too low to 31% too high, and four disputed or doubtful measurements were missed by factors of 2 to 9.", "known_errors": "Cells' barriers scatter by a median 21% of their mean. A missed chain leaves a barrier too high, and a missed site too low. Searched twice as hard from another seed, 11 barriers under 2.8 eV moved by a mean of 7% (37% at worst). Higher ones are usually too high: 11 moved by a mean of 12% (39% at worst), mostly downwards. The RPA, at r²SCAN's structures, differed from 113 full shells' barriers by a mean of 4%, and VASP's r²SCAN from 14 barriers by 1%. In cells four times as large, 9 barriers at charge +1 moved by a mean of 1.4%, and 3 other saddles weren't found again. Real films have rarer and deeper traps, and other defects, than a few small cells do.", "film_alone": {"atoms_in_a_cell": {"C": 96, "H": 54}, "density_g_per_cm3": 1.75, "r²SCAN_permittivity_at_Γ_as_a_median_of_three_cells": {"static": 3.82, "optical": 3.73}, "gap_at_Γ_eV": {"r²SCAN": 2.42, "r²SCAN+rVV10": 2.41, "PBEsol": 2.22, "HSE06": 3.15, "DD-PBE0": 4.03}}, "definitions": "A cell's barrier is the highest top on the lowest chain of hops found that takes the guest from its lowest site to a site at least 10 Å away, and counts from the lowest site. The search, in r²SCAN, pulled the guest from the low sites in many directions, ran elastic bands between some of them, converged the saddles that mattered, and relaxed to both sides of each. The other methods were run only at the first site and r²SCAN's one or two highest tops, so they can miss their own highest. It's that atom's own barrier, with no field and no other defect. The charge is the whole cell's, and the barrier has no correction for its images. The film's strain energy is that of its atoms as they stand, with the guest taken away, over the untouched film. Its lasting change compares the last site with the first, each emptied and relaxed. Two of the film's atoms count as bonded up to 0.33 Å over their covalent radii's sum, unless both are Si, Ge, B or P and they share two or more N, O or C neighbours. A bond is listed as broken or made only if their distance also changes by over 0.5 Å, and a metal's contacts with metals, Si or Ge aren't listed.", "this_charge's_mean_energy_over_the_stablest_at_mid-gap_eV": {"r²SCAN": 0.0, "HSE06": 0.0}, "mean_barrier_eV": {"r²SCAN": 4.8, "r²SCAN+rVV10": 4.75, "PBEsol": 4.69, "HSE06": 4.69, "DD-PBE0": 4.7}, "methods_spread_percent_of_r²SCAN's": 2, "methods_agree_on_the_cells'_order": true, "rates": {"about": "log₁₀ of the rate a second of such a move, from each method's mean barrier, with an assumed prefactor of 10¹³ a second, no field, and the film and the charge unchanged. An error of 0.2 eV is 1.5 powers of ten at 400 °C.", "100 °C": {"r²SCAN": -51.8, "r²SCAN+rVV10": -51.2, "PBEsol": -50.3, "HSE06": -50.3, "DD-PBE0": -50.5, "r²SCAN's_slowest_and_fastest_cells": [-64.3, -39.2]}, "400 °C": {"r²SCAN": -22.9, "r²SCAN+rVV10": -22.6, "PBEsol": -22.1, "HSE06": -22.1, "DD-PBE0": -22.2, "r²SCAN's_slowest_and_fastest_cells": [-29.9, -16.0]}}, "by_cell": {"cell 1": {"search": "9 paths that a learned potential proposed, 303 pulls (100 of them drawing together atoms of the film that had lost a bond) and 7 bands met 160 sites and 44 converged saddles, in 13,987 force calls, of which the last 7,235 gained little or nothing.", "barrier_eV": {"r²SCAN": 3.87, "r²SCAN+rVV10": 3.82, "PBEsol": 3.41, "HSE06": 3.7, "DD-PBE0": 3.71, "r²SCAN in VASP 6.6.1": 3.87}, "r²SCAN": {"lowest_site": {"film's_bonds_changed": {"broken": {"C–C": 3}}, "neighbours_Å": "C 2.09, C 2.21, C 2.26, C 2.28, H 2.33", "guest's_Bader_charge_e": 2.11, "cell's_moment_μB": 0, "lowest_empty_level": {"over_the_film's_valence_edge_eV": 2.26, "share_on_the_guest": 0.3}, "film's_strain_energy_eV": 5.84, "atoms_within_3.6_Å_of_the_guest_xyz": "C -0.28 -2.07 0.04; C -2.04 -0.38 0.75; C -0.06 0.54 -2.19; C 1.22 -0.08 1.93; H 1.63 1.65 0.19; C -1.43 -1.74 0.75; H -2.38 -0.02 -0.24; C 2.35 0.83 0.00; C 2.34 -0.10 1.02; H -1.10 0.25 -2.42; H 0.94 0.83 2.45; C 0.13 1.98 -2.06; H -1.57 2.33 -0.85; H 0.61 0.05 -2.89; H 2.43 -1.56 -0.91; C -0.68 2.76 -1.31; C 1.24 -1.36 2.61; C 0.50 -3.26 0.11; H -1.11 -0.09 3.18"}, "highest_top": {"distance_from_the_lowest_site_Å": 8.7, "film's_bonds_changed_since_then": {"made": {"C–C": 3}}, "neighbours_Å": "H 1.89, H 1.96, C 2.11, H 2.12, C 2.16, C 2.28", "guest's_Bader_charge_e": 1.85, "cell's_moment_μB": 0, "highest_filled_level": {"over_the_film's_valence_edge_eV": 1.31, "share_on_the_guest": 0.16}, "film's_strain_energy_eV": 4.22, "atoms_within_3.6_Å_of_the_guest_xyz": "H -0.85 1.62 -0.44; H 0.33 0.15 -1.92; C -0.38 -2.02 -0.48; H 1.14 1.47 -1.01; C 1.36 1.20 1.17; C 0.95 -1.76 -1.09; C -1.00 1.77 1.12; C 1.91 -0.04 1.48; H -1.22 -1.76 -1.14; C 1.72 1.86 -0.11; C 0.85 -0.83 -2.30; C 0.29 1.74 2.03; C 1.20 -0.98 2.31; C 0.15 -0.49 3.15; C -0.13 0.85 3.15; H -2.60 -1.73 1.16; H -2.25 0.57 -2.44; C -0.51 -3.41 0.06; C 3.27 -0.57 1.13; C 1.76 -2.21 2.08; C -2.10 2.54 1.37; C 3.58 0.08 -0.20; H -1.10 -1.59 -3.02; C -0.27 -1.02 -3.43"}, "hops": [{"top_eV": 2.09, "neighbours_at_the_top_Å": "C 2.17, H 2.17, H 2.23, C 2.28, C 2.32", "next_site_eV": 0.74, "neighbours_there_Å": "H 2.12, C 2.18, C 2.23, C 2.25, C 2.26, C 2.37, C 2.44", "guest_moves_Å": 1.3, "film's_largest_move_Å": 1.0, "lesser_sites_passed": 1}, {"top_eV": 3.86, "neighbours_at_the_top_Å": "H 2.12, C 2.19, C 2.20, H 2.41, C 2.53, C 2.66", "next_site_eV": 1.85, "neighbours_there_Å": "H 1.83, C 2.19, H 2.19, H 2.21, C 2.34, H 2.39, C 2.43, H 2.44", "guest_moves_Å": 2.3, "film's_largest_move_Å": 2.6, "lesser_sites_passed": 1}, {"top_eV": 3.27, "neighbours_at_the_top_Å": "H 1.84, H 2.13, H 2.19, C 2.21, C 2.26, C 2.37, H 2.60", "next_site_eV": 1.08, "neighbours_there_Å": "H 1.84, H 1.84, C 2.24, C 2.29, C 2.46, C 2.53", "guest_moves_Å": 2.3, "film's_largest_move_Å": 2.4, "lesser_sites_passed": 2}, {"top_eV": 3.76, "neighbours_at_the_top_Å": "H 1.83, C 2.08, C 2.18, C 2.25, C 2.60", "next_site_eV": 0.79, "neighbours_there_Å": "C 2.09, C 2.28, C 2.28, C 2.29, H 2.31, C 2.34, C 2.36", "guest_moves_Å": 2.6, "film's_largest_move_Å": 2.5, "lesser_sites_passed": 4}, {"top_eV": 3.87, "neighbours_at_the_top_Å": "H 1.89, H 1.96, C 2.11, H 2.12, C 2.16, C 2.28", "next_site_eV": 2.72, "neighbours_there_Å": "H 1.86, H 1.89, H 2.04, H 2.12, C 2.22, C 2.42", "guest_moves_Å": 2.7, "film's_largest_move_Å": 2.3, "lesser_sites_passed": 3}, {"top_eV": 3.75, "neighbours_at_the_top_Å": "H 1.82, H 2.10, H 2.16, C 2.19, C 2.29, H 2.34, H 2.53", "next_site_eV": 3.02, "neighbours_there_Å": "H 1.81, H 2.18, C 2.18, H 2.26, C 2.30, H 2.32, C 2.35, H 2.36, H 2.49", "guest_moves_Å": 1.3, "film's_largest_move_Å": 1.6}], "film's_bonds_changed_at_the_end": {"broken": {"C–H": 1}, "made": {"C–C": 3}}, "lasting_change_in_the_film_eV": 0.0}}, "cell 2": {"search": "8 paths that a learned potential proposed, 226 pulls (58 of them drawing together atoms of the film that had lost a bond) and 14 bands met 173 sites and 21 converged saddles, in 14,859 force calls, of which the last 7,703 gained little or nothing.", "barrier_eV": {"r²SCAN": 5.72, "r²SCAN+rVV10": 5.68, "PBEsol": 5.96, "HSE06": 5.69, "DD-PBE0": 5.7}, "r²SCAN": {"lowest_site": {"film's_bonds_changed": {"broken": {"C–C": 2, "C–H": 1}, "made": {"C–H": 1}}, "neighbours_Å": "C 2.22, H 2.28, C 2.29, C 2.30, C 2.30, C 2.37, C 2.38, C 2.42", "guest's_Bader_charge_e": 1.93, "cell's_moment_μB": 0.0, "guest's_Hirshfeld_moment_μB": 0.07, "film's_strain_energy_eV": 3.2, "atoms_within_3.6_Å_of_the_guest_xyz": "C -0.37 2.18 -0.24; H 1.10 -1.85 0.74; C 0.05 1.70 -1.53; C -2.14 -0.49 -0.67; C 0.27 -0.54 2.22; C -1.35 -0.95 -1.70; C -0.33 -1.90 -1.40; C 1.23 0.50 2.03; C 0.85 2.22 0.56; H -2.19 -1.17 0.17; C -1.55 1.88 0.49; C 1.45 1.40 -1.45; C 0.50 -1.96 1.68; C -1.04 -0.14 2.52; H -0.59 1.62 -2.39; H 2.91 -0.47 -0.75; C 0.96 2.04 2.08; C -0.84 -2.68 1.23; H -1.39 -0.51 -2.70; C 2.01 2.35 -0.40; H 1.08 -0.41 -2.90; C -0.80 -3.04 -0.35; H -1.09 0.83 2.96; H 2.00 1.17 -2.35; C -2.22 -0.89 2.42; C -3.33 0.40 -0.71; C 2.69 0.27 2.11; C -3.00 1.79 -0.02; C -2.13 -2.11 1.81; C -1.52 2.69 1.76; C 0.30 -2.33 -2.70"}, "highest_top": {"distance_from_the_lowest_site_Å": 8.8, "film's_bonds_changed_since_then": {"broken": {"C–H": 2}, "made": {"C–C": 2, "C–H": 1}}, "neighbours_Å": "H 1.83, H 2.17, H 2.47", "guest's_Bader_charge_e": 1.29, "cell's_moment_μB": 2.0, "guest's_Hirshfeld_moment_μB": 1.51, "highest_filled_level": {"over_the_film's_valence_edge_eV": 0.92, "share_on_the_guest": 0.42}, "film's_strain_energy_eV": 4.33, "atoms_within_3.6_Å_of_the_guest_xyz": "H 0.10 0.19 1.81; H 0.99 0.94 -1.68; H 0.29 -1.46 -1.97; H 2.15 -1.66 0.67; C 1.05 0.42 -2.67; H 2.51 1.62 -0.02; H 2.30 -1.39 -1.35; H -1.19 2.38 1.47; C 0.26 -0.84 -2.91; H -2.02 -2.38 0.10; C -1.89 0.47 -2.50; C -2.76 -1.58 0.15; C -2.79 0.19 -1.54; C 3.14 0.76 0.19; H -0.11 -2.24 2.54; C -1.29 3.14 0.70; C -1.22 -0.66 -3.26"}, "hops": [{"top_eV": 4.82, "neighbours_at_the_top_Å": "H 1.81, H 2.00, C 2.04, C 2.16, C 2.20, H 2.30, C 2.33", "next_site_eV": 3.72, "neighbours_there_Å": "H 1.87, H 1.97, C 2.01, C 2.12, H 2.24, C 2.28", "guest_moves_Å": 2.9, "film's_largest_move_Å": 2.2, "lesser_sites_passed": 4}, {"top_eV": 4.51, "neighbours_at_the_top_Å": "H 1.88, H 1.98, C 2.01, H 2.08, C 2.15, H 2.15, H 2.20", "next_site_eV": 2.04, "neighbours_there_Å": "H 1.85, H 2.11, C 2.17, C 2.21, C 2.27", "guest_moves_Å": 2.0, "film's_largest_move_Å": 1.2, "lesser_sites_passed": 3}, {"top_eV": 3.75, "neighbours_at_the_top_Å": "H 1.83, H 1.99, C 2.03, C 2.33, C 2.41", "next_site_eV": 0.91, "neighbours_there_Å": "C 2.16, C 2.27, C 2.27, C 2.31, C 2.33, C 2.36, C 2.40, C 2.41, C 2.46, C 2.49", "guest_moves_Å": 3.0, "film's_largest_move_Å": 1.9, "lesser_sites_passed": 4}, {"top_eV": 4.84, "neighbours_at_the_top_Å": "H 2.01, H 2.12, C 2.14, C 2.24, H 2.60", "next_site_eV": 3.88, "neighbours_there_Å": "H 1.99, C 2.13, H 2.19, C 2.33, C 2.37, C 2.47", "guest_moves_Å": 4.3, "film's_largest_move_Å": 1.1, "lesser_sites_passed": 2}, {"top_eV": 5.49, "top_is": "the highest point of a pull or a band, as no saddle converged", "neighbours_at_the_top_Å": "H 1.85, C 2.16, C 2.33, H 2.62", "next_site_eV": 2.75, "neighbours_there_Å": "H 1.86, C 2.25, C 2.27, H 2.29, C 2.37, C 2.39, H 2.54", "guest_moves_Å": 0.2, "film's_largest_move_Å": 2.7}, {"top_eV": 5.72, "neighbours_at_the_top_Å": "H 1.83, H 2.17, H 2.47", "next_site_eV": 2.91, "neighbours_there_Å": "H 1.91, H 2.17, C 2.26, C 2.28, H 2.30, C 2.35, C 2.39, C 2.40, C 2.41, C 2.92", "guest_moves_Å": 5.2, "film's_largest_move_Å": 2.3, "lesser_sites_passed": 1}], "film's_bonds_changed_at_the_end": {"broken": {"C–H": 2}, "made": {"C–C": 2, "C–H": 1}}, "lasting_change_in_the_film_eV": -1.09}}}, "doubts": ["Some of these results are doubtful; see the notes after them."], "notes_on_the_results": {"doubts": ["At the lowest site in cell 2, the state in r²SCAN, r²SCAN+rVV10, PBEsol, HSE06 and DD-PBE0 has a moment of about 0 μB, but the structure was found with 2."]}, "run_times": ["further relaxations at one charge, in r²SCAN at the searches' cutoff, in our DFT code, 2 runs (151 atoms): 86 to 124 s each on one H100.", "a stretch of the search for hops, in r²SCAN at the searches' cutoff, in our DFT code, 4 runs (151 atoms): 339 to 1,588 s each on one H100.", "searches for saddles and their ends with a learned potential, and not DFT, 4 runs (151 atoms): 379 to 574 s each on one shared H100.", "saddles from proposed paths, in r²SCAN at the searches' cutoff, in our DFT code, 2 runs (151 atoms): 193 to 504 s each on one H100.", "single points in r²SCAN, with the search for lower states, in our DFT code, 7 runs (150 to 151 atoms): 103 to 762 s each on 8 vCPUs (AMD EPYC 9755).", "single points in r²SCAN, then r²SCAN+rVV10, then PBEsol, with the search for lower states, in our DFT code, 5 runs (151 atoms): 169 to 365 s each on 8 vCPUs (AMD EPYC 9755).", "single points in HSE06, then DD-PBE0, with the search for lower states, in our DFT code, 5 runs (151 atoms): 25 to 44 s each on one H100.", "relaxations of the film with the guest taken out, in r²SCAN at the searches' cutoff, in our DFT code, 2 runs (150 atoms): 236 to 263 s each on 4 vCPUs (AMD EPYC 9755).", "bands that could complete a lower chain, in r²SCAN at the searches' cutoff, in our DFT code (151 atoms): 147 s on one H100."]}